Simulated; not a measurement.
{"formula": "Y6AuS5", "space_group": "C2/m", "property": "relaxed structure and formation energy", "method": {"name": "r²SCAN", "program": "our DFT code", "known_error": "On compounds other than oxides and halides in our tests, it missed measured formation enthalpies by 0.06 eV per atom and volumes by 1.6% on average. Its competing phases and elements may have used one too. Put on one zero, their energies agreed within 0.13 meV per atom in nine of ten, but about one magnetic run in fifty ended in another state."}, "notes": ["A learned potential took the relaxation's first steps, and DFT finished it. No distortion of lower symmetry was looked for, except any that an order of spins or orbitals brings, so the crystal may be unstable against one.", "The values with spin–orbit coupling rest on a further run, with no atom moved. All the others leave it out. In our tests on six compounds, our DFT code and VASP differed by 0.01 eV per atom on average in the coupling's effect on the formation energy.", "The hull is built from a list of measured and predicted phases of these elements, in the same method. Most of those were relaxed by a learned potential and then loosely by DFT, which in a few left the potential's cell as it was.", "In our tests the cohesive energies of 22 transition metals missed by 0.4 eV per atom on average, and a compound carries its elements' errors in proportion.", "The states at the Fermi level are averaged over about 0.1 eV.", "A label such as Y1 counts that element's sites, in the structure's order.", "The formation energy is relative to hcp Y (ferromagnetic in r²SCAN, unlike the real metal; the moments lower that metal by about 40 meV per Y atom), fcc Au and orthorhombic S₈.", "Our list of phases has no other structure of this formula, so none was compared."], "structure": {"cell": {"a": 6.866, "b": 11.893, "c": 6.857, "beta": 109.41}, "sites": [["Y", "4i", 0.2534, 0, 0.7479], ["Y", "8j", 0.2484, 0.3311, 0.7494], ["Au", "2a", 0, 0, 0], ["S", "2d", 0, 0.5, 0.5], ["S", "4g", 0, 0.3343, 0], ["S", "4h", 0, 0.1683, 0.5]], "relaxed_in": "r²SCAN", "before_relaxation": {"source": "a calculated one from the Alexandria database", "space_group": "C2/m", "cell": {"a": 6.874, "b": 11.922, "c": 6.864, "beta": 109.55}, "sites": [["Y", "4i", 0.2569, 0, 0.7453], ["Y", "8j", 0.245, 0.3284, 0.7463], ["Au", "2a", 0, 0, 0], ["S", "2d", 0, 0.5, 0.5], ["S", "4g", 0, 0.3343, 0], ["S", "4h", 0, 0.1661, 0.5]]}}, "values": {"formation_energy_eV_per_atom": -2.048, "energy_above_hull_meV_per_atom": 0, "cohesive_energy_eV_per_atom": 5.62, "band_gap_eV": 0.0, "states_at_fermi_level_per_eV_per_atom": 0.36, "unenhanced_sommerfeld_coefficient_mJ_per_K2_per_mol_of_atoms": 0.85, "density_g_per_cm3": 5.6, "volume_Å3_per_atom": 22.01, "magnetic_order": "none", "formation_energy_with_spin_orbit_eV_per_atom": -2.061, "band_gap_with_spin_orbit_eV": 0.0, "states_at_fermi_level_with_spin_orbit_per_eV_per_atom": 0.32, "dimensions_of_bonding": 3, "is_polar": false, "nearest_neighbours_Å": {"Y–S": 2.76, "Y–Au": 2.83}, "neighbours": {"Y1": "5 S (1 at 2.77, 2 at 2.79 and 2 at 2.82 Å) and 1 Au at 2.83 Å", "Y2": "5 S at 2.76 to 2.82 Å and 1 Au at 2.83 Å", "Au": "6 Y at 2.83 Å [octahedron]", "S1": "6 Y (2 at 2.77 and 4 at 2.82 Å)", "S2": "6 Y (4 at 2.79 and 2 at 2.80 Å)", "S3": "6 Y (2 at 2.76, 2 at 2.81 and 2 at 2.82 Å)"}, "shortest_distances_of_other_pairs_Å": {"Y–Y": 3.93}, "lowest_mixture_of_other_formulas": [{"formula": "YS", "space_group": "Fm-3m", "share_of_atoms": 0.833, "formation_energy_eV_per_atom": -2.264, "structure_is_from": "the Materials Project"}, {"formula": "YAu", "space_group": "Cmcm", "share_of_atoms": 0.167, "formation_energy_eV_per_atom": -0.957, "structure_is_from": "the Materials Project"}], "energy_above_that_mixture_meV_per_atom": -3}, "notes_on_the_results": {"notes": ["Through its 5 S, each Y shares edges with 8 Y, and corners with 9 Y (Y–S–Y 91 to 180°). That count leaves out Au.", "The relaxed crystal is itself among the listed phases, one from Alexandria.", "No lower state came from starting with parallel spins. The first, coarse run had moments, which died in the relaxation."]}, "run_times": {"relaxation_and_ground_state": ["The learned potential PET-MAD, first guess at the structure, which DFT may not use (12 atoms): 9 s on 4 vCPUs (Intel Xeon).", "Our DFT code, r²SCAN single point, 2 runs (12 atoms): 13 s (5×5×5 k-mesh, light settings) and 18 s (36 k-points, spin-polarised) on 4 vCPUs (AMD EPYC).", "Our DFT code, r²SCAN single point, 3 runs (12 atoms): from 10 s (5×5×5 k-mesh, spin-polarised, light settings) to 12 s (7×7×7 k-mesh) on 16 vCPUs (AMD EPYC), summing to 34 s.", "Our DFT code, r²SCAN relaxation (12 atoms, 160 k-points, spin-polarised, 4 steps): 19 s on 16 vCPUs (AMD EPYC).", "Our DFT code, r²SCAN single point with band energies (12 atoms, 192 k-points, bands at 272 k-points): 22 s on 16 vCPUs (AMD EPYC).", "Our DFT code, r²SCAN single point with density of states (12 atoms, 80 k-points, 640-point k-mesh for the density of states): 16 s on 16 vCPUs (AMD EPYC).", "Our DFT code, r²SCAN+SOC single point with density of states (12 atoms, 80 k-points, 640-point k-mesh for the density of states): 48 s on 16 vCPUs (AMD EPYC).", "Together these used 40 vCPU-minutes."]}}